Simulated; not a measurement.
{"formula": "ZrTaNi2", "space_group": "Amm2", "property": "relaxed structure and formation energy", "method": {"name": "r²SCAN", "program": "dft", "known_error": "On alloys and other crystals with few anions or none in our tests, it missed measured formation enthalpies by 0.05 eV per atom and volumes by 1.5% on average. Its competing phases and elements may have used any of our builds. Put on one zero, their energies agreed within 0.13 meV per atom in nine of ten, but about one magnetic run in fifty ended in another state."}, "notes": ["A learned potential took the relaxation's first steps, and DFT finished it. No distortion of lower symmetry was looked for, except any that an order of spins or orbitals brings, so the crystal may be unstable against one.", "The values with spin–orbit coupling rest on a further run, with no atom moved. All the others leave it out.", "The hull is built from a list of measured and predicted phases of these elements, in the same method. Most of those were relaxed by a learned potential and then loosely by DFT, which in a few left the potential's cell as it was.", "In our tests the cohesive energies of 22 transition metals missed by 0.4 eV per atom on average, and a compound carries its elements' errors in proportion.", "The states at the Fermi level are averaged over about 0.1 eV.", "A label such as Ni1 counts that element's sites, in the structure's order.", "The formation energy is relative to ω-Zr (lower in r²SCAN than its usual form), bcc Ta and ferromagnetic fcc Ni.", "Our list of phases has no other structure of this formula, so none was compared."], "values": {"formation_energy_eV_per_atom": -0.287, "energy_above_hull_meV_per_atom": 89, "cohesive_energy_eV_per_atom": 6.03, "band_gap_eV": 0.0, "states_at_fermi_level_per_eV_per_atom": 0.82, "unenhanced_sommerfeld_coefficient_mJ_per_K2_per_mol_of_atoms": 1.92, "density_g_per_cm3": 10.51, "volume_Å3_per_atom": 15.38, "magnetic_order": "none", "formation_energy_with_spin_orbit_eV_per_atom": -0.292, "band_gap_with_spin_orbit_eV": 0.0, "states_at_fermi_level_with_spin_orbit_per_eV_per_atom": 0.81, "dimensions_of_bonding": 3, "is_polar": true, "nearest_neighbours_Å": {"Ni–Ni": 2.53, "Ta–Ni": 2.6, "Zr–Ni": 2.63}, "neighbours": {"Zr": "7 Ni (4 at 2.63, 1 at 2.64 and 2 at 2.73 Å), 2 Zr at 3.18 Å and 6 Ta (4 at 3.31 and 2 at 3.39 Å)", "Ta": "7 Ni (4 at 2.60, 2 at 2.63 and 1 at 2.77 Å), 2 Ta at 3.18 Å and 6 Zr (4 at 3.31 and 2 at 3.39 Å)", "Ni1": "2 Ni at 2.53 Å, 4 Ta at 2.60 Å and 3 Zr (1 at 2.64 and 2 at 2.73 Å)", "Ni2": "2 Ni at 2.53 Å, 4 Zr at 2.63 Å and 3 Ta (2 at 2.63 and 1 at 2.77 Å)"}, "lowest_mixture_of_other_formulas": [{"formula": "Ta2Ni", "space_group": "I4/mcm", "share_of_atoms": 0.375, "formation_energy_eV_per_atom": -0.253, "structure_is_from": "the Materials Project"}, {"formula": "ZrNi", "space_group": "Cmcm", "share_of_atoms": 0.375, "formation_energy_eV_per_atom": -0.456, "structure_is_from": "the Materials Project"}, {"formula": "ZrNi3", "space_group": "P6_3/mmc", "share_of_atoms": 0.25, "formation_energy_eV_per_atom": -0.441, "structure_is_from": "the Materials Project"}], "energy_above_that_mixture_meV_per_atom": 89}, "structure": {"cell": {"a": 3.978, "b": 3.179, "c": 9.732}, "sites": [["Zr", "2a", 0, 0, 0], ["Ta", "2b", 0.5, 0, 0.2825], ["Ni", "2a", 0, 0, 0.7283], ["Ni", "2b", 0.5, 0, 0.5673]], "relaxed_in": "r²SCAN", "before_relaxation": {"source": "a calculated one from the Alexandria database", "space_group": "Pm", "cell": {"a": 3.184, "b": 4.034, "c": 5.123, "beta": 107.15}, "sites": [["Zr", "1a", 0, 0, 0], ["Ta", "1b", 0.2776, 0.5, 0.5693], ["Ni", "1a", 0.7206, 0, 0.4571], ["Ni", "1b", 0.5666, 0.5, 0.1379]]}}, "notes_on_the_results": {"notes": ["The crystal's relaxation began in space group Pm with 4 atoms in the primitive cell, and ended within 0.03 Å of the higher symmetry of space group Amm2.", "No lower state came from starting with parallel or opposed spins."]}, "run_times": {"relaxation_and_ground_state": ["The learned potential PET-OMat, first guess at the structure, which DFT may not use (4 atoms): 7 s on 4 vCPUs (Intel Xeon).", "r²SCAN single point, 20 runs: from 9 s (4 atoms, 480 k-points, light settings) to 35 s (8 atoms, 270 k-points, spin-polarised, light settings) on 4 vCPUs (AMD EPYC), summing to 6.0 min.", "r²SCAN relaxation (4 atoms, 576 k-points, 8 steps): 34 s on 4 vCPUs (AMD EPYC).", "r²SCAN relaxation (4 atoms, 3,528 k-points, 6 steps): 45 s on 16 vCPUs (AMD EPYC).", "r²SCAN single point with band energies (4 atoms, 672 k-points, bands at 924 k-points): 9 s on 16 vCPUs (AMD EPYC).", "r²SCAN single point with density of states (4 atoms, 2,496 k-points): 17 s on 16 vCPUs (AMD EPYC).", "r²SCAN+SOC single point with density of states (4 atoms, 2,496 k-points): 40 s on 16 vCPUs (AMD EPYC).", "Together these used 56 vCPU-minutes."]}}